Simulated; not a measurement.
{"title": "the first reaction of Br₂ near the Si–Si dimer bond of (*Si)₂(*SiH)SiBr, on Si(100)-(2×1), with one H on each dimer atom", "sort": "an etchant's first reaction at a bond", "process": "chemical etching, by neutral molecules or atoms in a vacuum, with no ions, light or solvent", "equation": "the surface + Br₂(g) → Br (held as an anion, with a Bader charge of -0.6, near the surface but with no covalent bond to it) + Br (on a further Si43 and its neighbour Si52), with the surface's Si43–Si52 parted", "notation": "A star marks an atom that is bound to the rest of the solid, a dot a dangling bond, and (g) one molecule or atom in the gas.", "surface": "Si(100)-(2×1), with one H on each dimer atom. On the reacting Si atom, Br took the place of H.", "molecules": ["Br₂, bromine"], "method": {"slab": "The slab was cut from the bulk crystal, with 7 atomic layers and an H-capped back. The lowest 2 layers and their H are held. For this record DFT relaxed all but the 32 held atoms of the slab's 80 (Si₅₆H₂₃Br), in a periodic cell of 10.87 by 10.87 Å at 90° (1.18 nm²) that is 27.5 Å high. The cell's sides and the held atoms' places were set beforehand, with our DFT code, another plane-wave PAW code.", "dft": "Plane-wave PAW DFT in VASP 6.6.1, with a cutoff of 500 eV, a 2×2 mesh of k-points shifted from Γ by 0.5 and 0.5 of a step, Gaussian smearing of 0.01 eV and a dipole correction. Each gas is one molecule in a box, at the same cutoff. The PAW datasets are VASP's Br_GW, H_GW and Si, whose projectors are applied in real space on slabs. Structures were converged on r²SCAN+rVV10's own forces, to 0.03 eV/Å unless a doubt says otherwise, by our optimiser, in which a learned potential only chooses the next point. Each energy is then a single point from a fresh start, with its total moment held at a whole number. Where a closed shell on a slab had orbitals that polarise easily, or a narrow gap, a start with opposed moments was tried too, and a triplet if that won, if the gap was narrow or, in r²SCAN+rVV10, if one atom had filled and empty levels close together. A molecule with a small gap was tried at other total moments. Other methods began from r²SCAN+rVV10's moments, and on a slab kept an open shell's total. The lowest state is given, and that search can miss a lower one. The values in HSE06-D3(BJ), rev-vdW-DF2 and RPBE are such single points on r²SCAN+rVV10's structures, and not those methods' own minima or saddles. RPBE has no dispersion term, so can put a state that dispersion binds, as it does a large adsorbed molecule, far too high. Short launches in RPBE start each run, seed its spins, and print the charges of r²SCAN+rVV10's orbitals, which they then hold still. Their energies and forces, of which VASP can warn, aren't used. HSE06's exact exchange is on VASP's coarser grid (PRECFOCK = Fast), which by an estimate puts about 1% of such cases off by 0.02 to 0.05 eV, or over 10% of a small value.", "search": "Paths were searched with the potential PET-MAD (PET-MAD-S 1.6, learned from r²SCAN without spin), with D3(BJ) added. From 3 choices of reacting atoms it relaxed 112 poses with the bonds half made, tried to climb from 20 of them to saddles, and drove the bonds from 10 other starts, and found 16 paths, repeats included. The choices were of these sorts: end on; side on. 7 of the lowest paths were then tried in DFT. The record gives one that runs downhill from the gas if there is one, and otherwise the lowest, preferring those without side reactions. Each saddle has a negative curvature in DFT, and was followed down on both sides. A lower path, or another reaction altogether, may exist. Any barrier between the gas and the path's start wasn't searched for in DFT. Beside those counts, a second search from 40 new starts, with another learned potential, offered DFT one further path. The path that is given came from it. Paths that begin after some other reaction were refused.", "clusters": "A value “on a cluster” is the slab's in HSE06-D3(BJ), plus the named method's less HSE06-D3(BJ)'s on H16Br2Si9, which is cut from each structure around the reacting atoms, with H on its 13 cut bonds. A gas is its own cluster. Those runs are PySCF's, all-electron and scalar-relativistic (X2C), with density fitting and no counterpoise correction. The functionals are in x2c-TZVPPall with added diffuse functions, and the VV10 and rVV10 terms are evaluated on densities that were converged without them. Whatever the cluster leaves out, such as most of a molecule's binding by dispersion, stays the hybrid's. As a test of the cut, the change from r²SCAN+rVV10 to HSE06-D3(BJ) in the barrier differs by 0.02 eV between cluster and slab, or 6% of that value. In six steps of deposition, ωB97M-V's values on a cluster lay a mean 0.07 eV (6%) from its values on the whole slab in our DFT code, mostly binding more, and 0.19 eV (25%) for one adsorption.", "zero_point_terms": "They are harmonic, from the vibrations of 7 atoms at and around the reacting bonds, with all the others held. DFT's are from central differences of 0.03 Å, which soften the turning of an X–H, so that a free H₂'s or HF's reads up to about 200i cm⁻¹. "}, "known_errors": ["Where 17 saddles from the same search were set against experiments, mostly for small molecules on silicon and metals, r²SCAN+rVV10's energy from the gas was off by 0.38 eV on average (70% of their mean size), and too low in 16. Against seven measured activation energies of eliminations from silanes, halodisilanes and germanes in the gas, r²SCAN+rVV10 with zero-point terms was off by 0.18 eV on average (8%), and missed our mark on the changes between like reactions (0.28 eV off, or about 100% of their mean size). On those molecules ωB97M-V (7%) and CCSD(T) (5%) met our marks. The highest step of one atom's removal didn't predict the measured activation energies of eight whole etches of Si and SiO₂, and missed our mark. Three of those, all by halogens or their atoms, had a stage for which no path to a stable product was found, and the other five were off by 0.8 eV on average (about 80%). These checks, and any counts of repeated searches, are from calculations in our DFT code, another code. The quickest 26 of 28 steps that were searched afresh in both codes had the same sort of outcome, though in one a search found only a part of the path. Their r²SCAN+rVV10 barriers and other energies differed by a mean 0.018 eV (under 2%), and by at most 0.05 eV but for two reaction energies (0.13 and 0.28 eV), whose searches probably found different products. The other 2 weren't compared.", "In a random 44 steps with a whole barrier, a harder search from another seed moved that by a mean 0.04 eV (3%), and lowered no highest saddle by over 0.05 eV, but in two it found only a barrier 0.3 or 0.5 eV (5 or 48%) higher. Of eight with a partial or stray path, it lowered one by 1.05 eV (75% of those barriers' mean). Of 11 with no barrier, it gave a saddle in one. ", "Energies are electronic ones, extrapolated to no smearing, with no zero-point, thermal or entropy terms and no spin–orbit coupling. They hold for this slab and coverage, and the slab's size wasn't varied for this case.", "Only this bond was searched, so the etchant may react more easily at another. "], "doubts": ["This is the flat monohydride, whereas a wafer that was last cleaned in HF is rougher and richer in H.", "Some of these results are doubtful; see the notes after them."], "reacting_bonds": {"mechanism_searched": "A search for the cleavage of just this bond found no path from the whole etchant and surface. So this one asked only for one Br–Br bond's parting beside it, and the equation tells what followed. A further try then did find a path for that cleavage, which has a record of its own.", "how_the_search_began": "end on", "bonds_to_break": ["Br81–Br82"], "pairs_that_the_search_drew_together": ["Si52–Br81"]}, "outcome": "One saddle was found on the path.", "values": [{"quantity": "barrier", "definition": "The energy of the saddle less that of the path's start.", "eV": {"r²SCAN+rVV10": 0.34, "HSE06-D3(BJ)": 0.47, "rev-vdW-DF2": 0.26, "RPBE": 0.53, "ωB97M-V on a cluster": 0.76}, "agreement": "The slab's 3 methods with dispersion span 0.21 eV, or 62% of r²SCAN+rVV10's value.", "zero_point_term_to_add_eV": {"r²SCAN+rVV10": 0.01}}, {"quantity": "saddle's energy from the gas", "definition": "The energy of the saddle less that of the reactants apart. It's negative where the saddle lies below the gas's level.", "eV": {"r²SCAN+rVV10": -0.02, "HSE06-D3(BJ)": 0.03, "rev-vdW-DF2": -0.16, "RPBE": 0.63, "ωB97M-V on a cluster": 0.49}, "agreement": "The slab's 3 methods with dispersion lie on both sides of zero, and span 0.19 eV.", "zero_point_term_to_add_eV": {"r²SCAN+rVV10": 0.0}}, {"quantity": "reverse barrier", "definition": "The energy of the saddle less that of the path's end.", "eV": {"r²SCAN+rVV10": 0.04, "HSE06-D3(BJ)": 0.12, "rev-vdW-DF2": -0.03, "RPBE": -0.13, "ωB97M-V on a cluster": 0.38}, "agreement": "The slab's 3 methods with dispersion lie on both sides of zero, and span 0.15 eV. RPBE, without dispersion, has the opposite sign to r²SCAN+rVV10.", "zero_point_term_to_add_eV": {"r²SCAN+rVV10": -0.01}}, {"quantity": "largest rise", "definition": "Each method's own largest rise from one state to a later one, between the reactants and the products, among the states that it calculated. In r²SCAN+rVV10 it's from the path's start to the saddle.", "eV": {"r²SCAN+rVV10": 0.34, "HSE06-D3(BJ)": 0.47, "rev-vdW-DF2": 0.29, "RPBE": 0.76, "ωB97M-V on a cluster": 0.76}, "agreement": "The slab's 3 methods with dispersion span 0.18 eV, or 53% of r²SCAN+rVV10's value.", "zero_point_term_to_add_eV": {"r²SCAN+rVV10": 0.01}}, {"quantity": "adsorption energy", "definition": "The energy of the path's start less that of the reactants apart. It's negative where the gas binds, before it reacts. Only places near the reacting sites were searched.", "eV": {"r²SCAN+rVV10": -0.36, "HSE06-D3(BJ)": -0.44, "rev-vdW-DF2": -0.42, "RPBE": 0.1, "ωB97M-V on a cluster": -0.27}, "agreement": "The slab's 3 methods with dispersion agree on the sign, and span 0.08 eV, or 22% of r²SCAN+rVV10's value. RPBE, without dispersion, has the opposite sign to r²SCAN+rVV10.", "zero_point_term_to_add_eV": {"r²SCAN+rVV10": 0.0}}, {"quantity": "reaction energy", "definition": "The energy of the path's end less that of the reactants apart. It's negative where the step releases energy. The product is the minimum in which this path ends, and may not be the lowest.", "eV": {"r²SCAN+rVV10": -0.06, "HSE06-D3(BJ)": -0.09, "rev-vdW-DF2": -0.12, "RPBE": 0.76, "ωB97M-V on a cluster": 0.11}, "agreement": "The slab's 3 methods with dispersion agree on the sign, and span 0.06 eV. RPBE, without dispersion, has the opposite sign to r²SCAN+rVV10. ωB97M-V on a cluster has the opposite sign to r²SCAN+rVV10.", "zero_point_term_to_add_eV": {"r²SCAN+rVV10": 0.02}}], "rate_constants": {"about": "log₁₀ of rates in s⁻¹ over one saddle at one site, by harmonic transition-state theory. Each takes its method's energies, and r²SCAN+rVV10's quantum vibrations of the atoms that the zero-point terms cover, with those under 50 cm⁻¹ raised to that. The spread is that of the methods with dispersion. It isn't the whole error, since tunnelling, other paths, anharmonic motion and the other atoms' entropy are left out. None is given where a barrier is too low for the theory, or from a molecule that the method binds by under 3kT. They haven't been checked against measurements, and aren't rates of growth or etching.", "tables": [{"of": "From the gas over the saddle. It's for a free site and an ideal gas at 1 Torr, and holds while adsorbed molecules mostly desorb again. None is given where they would mostly fill the site.", "rates": [{"celsius": 25, "log10_per_second": {"r²SCAN+rVV10": 1.7, "HSE06-D3(BJ)": 0.9, "rev-vdW-DF2": 4.0, "RPBE": -9.3, "ωB97M-V on a cluster": -7.0}, "spread_in_decades": 11.0}, {"celsius": 250, "log10_per_second": {"r²SCAN+rVV10": 1.9, "HSE06-D3(BJ)": 1.4, "rev-vdW-DF2": 3.2, "RPBE": -4.4, "ωB97M-V on a cluster": -3.0}, "spread_in_decades": 6.2}, {"celsius": 600, "log10_per_second": {"r²SCAN+rVV10": 2.1, "HSE06-D3(BJ)": 1.9, "rev-vdW-DF2": 2.9, "RPBE": -1.6, "ωB97M-V on a cluster": -0.8}, "spread_in_decades": 3.7}]}, {"of": "From the path's start over the saddle. The molecule can desorb instead, so this doesn't rank gases by how readily they react.", "rates": [{"celsius": 25, "log10_per_second": {"r²SCAN+rVV10": 6.3, "HSE06-D3(BJ)": 4.3, "rev-vdW-DF2": 7.7, "RPBE": null, "ωB97M-V on a cluster": -0.7}, "spread_in_decades": 8.4}, {"celsius": 250, "log10_per_second": {"r²SCAN+rVV10": 8.9, "HSE06-D3(BJ)": 7.7, "rev-vdW-DF2": 9.7, "RPBE": null, "ωB97M-V on a cluster": 4.9}, "spread_in_decades": 4.8}, {"celsius": 600, "log10_per_second": {"r²SCAN+rVV10": 10.3, "HSE06-D3(BJ)": 9.6, "rev-vdW-DF2": 10.8, "RPBE": null, "ωB97M-V on a cluster": 7.9}, "spread_in_decades": 2.9}]}, {"of": "Backwards from the path's end over the saddle.", "rates": [{"celsius": 25, "log10_per_second": {"r²SCAN+rVV10": null, "HSE06-D3(BJ)": 10.6, "rev-vdW-DF2": null, "RPBE": null, "ωB97M-V on a cluster": 6.2}}, {"celsius": 250, "log10_per_second": {"r²SCAN+rVV10": null, "HSE06-D3(BJ)": 11.4, "rev-vdW-DF2": null, "RPBE": null, "ωB97M-V on a cluster": 8.9}}, {"celsius": 600, "log10_per_second": {"r²SCAN+rVV10": null, "HSE06-D3(BJ)": 11.8, "rev-vdW-DF2": null, "RPBE": null, "ωB97M-V on a cluster": 10.3}}]}]}, "states": {"about": "All of these are r²SCAN+rVV10's, unless a key names another method. An atom's number is its place in the cell, and a bonded neighbour is any atom within about 1.3 times the sum of the covalent radii, which at a saddle can be a mere contact. Energies count from the surface before the step, with any arriving gas far away. An imaginary wavenumber is from DFT's curvature along a direction that the optimiser's model gave, so its size is roughly a lower limit. Stiff vibrations are the harmonic ones above 1300 cm⁻¹, of the atoms around the reacting bonds alone. A slab's gap and edges are those of the whole thin slab at its k-points, surface states and underside included, so they aren't the material's own. Those points omit Γ, so they can overstate even the slab's gap, and serve only to compare states. Where a molecule has no bound empty level, its LUMO is a state of its box. The dipole is the whole cell's, and is positive where its positive end is on top. Bader's charges are left out where their basins were doubtful, and on a slab with covalent bonds between like atoms, where their signs can mislead. Hirshfeld's are on another scale, and are usually several times smaller. ", "in_order": [{"state": "the surface before the step", "is": "a minimum", "stiff_vibrations_per_cm": [2165], "bonded_neighbours_Å": {"Si52": "H75 1.49, Si44 2.35, Si43 2.35, Si49 2.41"}, "hirshfeld_charges_e": {"Si52": 0.07}, "gap_eV": {"r²SCAN+rVV10": 1.67, "HSE06-D3(BJ)": 2.1}, "band_edges_from_the_vacuum_eV": {"r²SCAN+rVV10": {"highest_filled": -5.46, "lowest_empty": -3.78}, "HSE06-D3(BJ)": {"highest_filled": -5.71, "lowest_empty": -3.61}}, "dipole_e_Å": -0.09}, {"state": "the arriving gas", "is": "a molecule of Br₂", "lengths_Å": {"Br81–Br82": 2.29}, "bonded_neighbours_Å": {"Br81": "Br82 2.29", "Br82": "Br81 2.29"}, "hirshfeld_charges_e": {"Br81": 0.0, "Br82": 0.0}, "homo_lumo_gap_eV": {"r²SCAN+rVV10": 2.64, "HSE06-D3(BJ)": 3.7}}, {"state": "the path's start", "is": "a minimum", "energy_eV": -0.36, "lengths_Å": {"Br81–Br82": 2.34, "Si52–Br81": 3.32}, "stiff_vibrations_per_cm": [1941], "bonded_neighbours_Å": {"Si52": "H75 1.52, Si43 2.35, Si44 2.35, Si49 2.41", "Br81": "Br82 2.34", "Br82": "Br81 2.34"}, "hirshfeld_charges_e": {"Si52": 0.06, "Br81": 0.05, "Br82": -0.03}, "gap_eV": {"r²SCAN+rVV10": 1.23, "HSE06-D3(BJ)": 1.83}, "dipole_e_Å": -0.26}, {"state": "the saddle", "is": "a saddle", "energy_eV": -0.02, "lengths_Å": {"Br81–Br82": 2.66, "Si52–Br81": 2.49}, "stiff_vibrations_per_cm": [2138], "bonded_neighbours_Å": {"Si52": "H75 1.49, Si44 2.35, Si49 2.41, Si43 2.82, Br81 2.49", "Br81": "Si52 2.49, Si43 2.62, Br82 2.66", "Br82": "Br81 2.66"}, "hirshfeld_charges_e": {"Si52": 0.09, "Br81": 0.1, "Br82": -0.25}, "gap_eV": {"r²SCAN+rVV10": 1.36, "HSE06-D3(BJ)": 1.78}, "dipole_e_Å": -0.67, "other_bonds_since_the_reactants": "Si43–Br81 formed"}, {"state": "the path's end", "is": "a minimum", "energy_eV": -0.06, "lengths_Å": {"Br81–Br82": 2.91, "Si52–Br81": 2.34}, "stiff_vibrations_per_cm": [2176], "bonded_neighbours_Å": {"Si52": "H75 1.49, Si44 2.34, Si49 2.38, Br81 2.34", "Br81": "Si52 2.34, Si43 2.47", "Br82": "none"}, "hirshfeld_charges_e": {"Si52": 0.12, "Br81": 0.15, "Br82": -0.39}, "gap_eV": {"r²SCAN+rVV10": 1.22, "HSE06-D3(BJ)": 1.65}, "dipole_e_Å": -0.85, "other_bonds_since_the_reactants": "Si43–Br81 formed, and Si43–Si52 parted"}]}, "structures": {"about": "Positions in Å of the reacting groups and the atoms that hold them, with the vacuum along +z. The minima and saddles are r²SCAN+rVV10's. The slab is periodic in its plane, so two bonded atoms may be printed a cell apart.", "the path's start": "Si43 3.99 1.42 13.72; Si44 6.74 4.16 13.72; Si49 3.21 4.94 14.88; Si52 4.91 3.24 14.88; H75 5.24 2.96 16.34; Br81 5.70 1.08 17.28; Br82 6.24 -0.82 18.54", "the saddle": "Si43 3.97 1.32 13.80; Si44 6.73 4.19 13.68; Si49 3.12 4.99 14.90; Si52 5.03 3.54 15.17; H75 5.47 4.04 16.51; Br81 5.32 1.22 16.03; Br82 6.10 -0.37 18.02", "the path's end": "Si43 3.89 1.19 13.70; Si44 6.74 4.25 13.67; Si49 3.12 5.10 14.93; Si52 5.12 3.89 15.31; H75 5.62 4.36 16.63; Br81 5.12 1.60 15.81; Br82 5.62 -0.64 17.61"}, "notes_on_the_results": {"doubts": ["By the path's end, Si43–Si52 parted too. The search didn't ask for that, and the energies include it."]}, "run_times": ["search for the step's paths with the learned potential PET-MAD and D3(BJ), 2 runs (82 atoms): 1,117 to 1,951 s each on 16 vCPUs (AMD EPYC).", "starts for a second search with the learned potential PET-MAD and D3(BJ), 2 runs (82 atoms): 217 to 251 s each on 8 vCPUs (AMD EPYC).", "searches for saddles and their ends with a learned potential, and not DFT, 2 runs (82 atoms): 55 to 171 s each on one shared H100.", "search for the lowest product with the learned potential PET-MAD and D3(BJ) (82 atoms): 214 s on 16 vCPUs (AMD EPYC).", "single points on a second search's paths with the learned potential PET-MAD and D3(BJ) (82 atoms): 26 s on 4 vCPUs (AMD EPYC).", "single points of a molecule or a capped cluster in HSE06-D3(BJ), ωB97M-V, r²SCAN+rVV10, in a triple-zeta basis, in PySCF, 2 runs (2 to 25 atoms): 13 to 284 s each on 8 vCPUs (AMD EPYC, Intel Xeon).", "single points of a molecule or a capped cluster in HSE06-D3(BJ), ωB97M-V, r²SCAN+rVV10, in a triple-zeta basis, in PySCF, 7 runs (23 to 27 atoms): 152 to 536 s each on 16 vCPUs (AMD EPYC, Intel Xeon).", "search for open lines to the bond with the learned potential PET-MAD and D3(BJ) (82 atoms): 461 s on 16 vCPUs (Intel Xeon).", "first guesses at the step's saddles with the learned potential PET-MAD and D3(BJ) (82 atoms): 337 s on 16 vCPUs (AMD EPYC).", "relaxations with a learned potential, and not DFT (82 atoms): 38 s on one shared H100.", "checks of the proposed structures with the learned potential PET-MAD and D3(BJ) (82 atoms): 17 s on 8 vCPUs (AMD EPYC).", "search for an intact product with the learned potential PET-MAD and D3(BJ) (82 atoms): 309 s on 16 vCPUs (Intel Xeon)."]}